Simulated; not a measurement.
{"defect": "Al in place of N", "place": "1.5 Å from the electrode's outer plane at interface 1", "stack": "amorphous Ta₂O₅ between TiN(001) electrodes with 5.2 more O per nm²", "series": ["The electrode's outermost N site at interface 1, in a stack of amorphous Ta₂O₅ between TiN(001) electrodes with 5.2 more O per nm², by what takes it", "Al in place of N, in a stack of amorphous Ta₂O₅ between TiN(001) electrodes with 5.2 more O per nm², by its depth"], "model": "The clean cell has 282 atoms and an area of 116 Å², with sides of 10.8 and 10.8 Å. It repeats the electrode and the oxide with no vacuum, so it's a shorted capacitor with two interfaces, whose outer planes of metal are 21.3 Å apart. The electrode is 5 atomic planes of rock-salt TiN(001). It has r²SCAN's lattice. The oxide has 6 O atoms beyond its formula for each interface. So thin a glass lies partly in layers along the electrodes. The learned potential PET-MAD melted the oxide and cooled it over 19 ps to its bulk's density, with springs that kept the electrode whole and the layers from mixing. r²SCAN took the lowest of 3 such stacks, tried 28 local disturbances on it (none of the last round lowered it by over 0.06 eV), and relaxed its atoms and period. It is one model, and a real interface has many structures. A barrier comes from a straight line through the oxide's inner potentials, extended towards the metal, though in a glass they can bend. ", "method": "Plane-wave PAW DFT, with waves that fade out about a cutoff of 510 eV and end at 561, a shifted 2×2×1 k-mesh and 0.2 eV of Gaussian smearing, extrapolated to none. The meta-GGA r²SCAN relaxed all the atoms. The screened hybrid HSE06, the meta-GGA LAK and the GGA PBEsol are single points on its structures. Each functional's last run had a search for lower electronic states, and a free spin unless a note says otherwise. A hybrid gives the oxide the widest gap of these, and is the least suited to the metal. The learned potential PET-MAD relaxed 15 starts at this site. r²SCAN relaxed 3 of the resulting forms. Before r²SCAN's lowest form was chosen, another learned potential relaxed 64 distortions of the best so far, which gave no new form to try. The lattice is the clean stack's. Every formation energy includes r²SCAN's step to a 4×4×1 mesh, which is +0.22 eV. The oxide's band edges are its bulk's in the same functional, lined up by the potential at its inner atoms. A glass's lie in the tails of its bands. The cell is neutral, so any charge on the defect comes from the electrodes, whose Fermi level sets it. Every value is for this cell's 8.6 × 10¹³ defects per cm², with no correction to a lone defect. Inside the oxide that density favours smaller charges, lowers a positive defect's levels and raises a negative one's. No value has vibrations or temperature.", "known_errors": "Against 10 measured barriers for electrons, in stacks with stoichiometric interfaces, HSE06 was 1.34 eV off on average (42% of their size), mostly too low. That failed our check, as it did no better between like cases than predicting no change. Against 8 measured barriers for electrons, in stacks with oxidised interfaces, HSE06 was 0.80 eV off on average (25% of their size), mostly too low. That failed our check, as it did no better between like cases than predicting no change. A defect's shift of the barrier had the measured sign in 9 of 9 cases in HSE06, as a median over sites, though 7 of those medians were under 0.1 eV. No formation energy or size of a shift was checked. Where this model's barriers differ from a real gate's, a defect inside the oxide can take another charge there, and its energy differs by about its charge times that. In r²SCAN, doubling the cell's area (at one k-point) lowered the formation energies of charged defects inside the oxide by 0.07 to 0.21 eV in HfO₂ (four cases, averaging 3.5% of their mean size) and by 0.4 to 0.5 eV in SiO₂ (three, 23%). It moved two in amorphous Al₂O₃ by −0.1 and +0.7 eV, the second of which had rebuilt the small cell's glass, and two at an interface by up to 0.06 eV. A harder search, from other random starts, agreed within 0.02 eV in 22 of 23 sampled cases, and lowered one O vacancy in a glass by 1.4 eV (23%). Both used only PET-MAD. Further starts from another learned potential lowered 5 of 50 cases by over 0.1 eV, by a median of 0.4 eV (19%) and up to 4.8, and the method says whether this case had those. No search annealed, so a lower form can still be missed, above all in a glass.", "notes": ["In r²SCAN the bonding also changed over 5 Å from the defect (Ta202–O239 and O222–Ta228), which is particular to this model, and the bands' shifts include that dipole."], "conventions": "A formation energy exchanges atoms with fcc Al and N₂ molecules. A solid element has its r²SCAN structure and no spin, and a hybrid's energy for a metal is a doubtful zero. Edges and peaks count from the Fermi level, and the near atoms' places from the defect, with z rising through the oxide from interface 1 to 2. The barrier runs from the Fermi level to the oxide's conduction edge. The bands' shift fades towards a far electrode because the two are shorted. The barrier's shift follows that of the bands back to the nearer interface, and a positive one raises the electrode's effective work function. A peak is one in the density of Kohn–Sham states on the oxide's atoms near the defect, between −5 and +2.8 eV, and isn't a charge transition level. An orbital of both spins that lay wholly on those atoms would count as two states.", "the_site_in_the_clean_stack_in_r²SCAN": [{"atom": "N111", "bonds_angstrom": ["Ti 2.01", "Ti 2.14", "Ti 2.14", "Ti 2.15", "Ti 2.16"], "bader_charge": -1.65}], "electron_barrier_of_the_clean_interface_eV": {"HSE06": 1.35, "LAK": 1.17, "r²SCAN": 1.09, "PBEsol": 0.96}, "agreement_of_the_functionals": {"formation_energy": "the same sign in all, with a spread of 1.61 eV, or 101% of its mean size", "shift_of_the_barrier": "the same sign in all, with a spread of 0.11 eV, or 21% of its mean size"}, "relaxed_structure": {"r²SCAN": {"bonds_angstrom": {"Al283": {"O164": 1.81, "O271": 1.84, "O189": 1.84, "O264": 1.86}}, "new_bonds_between_host_atoms_angstrom": {"Ta202–O239": 2.26, "O222–Ta228": 2.23}, "largest_move_of_a_host_atom_angstrom": {"within 5 Å": 0.48, "beyond": 0.55}, "near_atoms_angstrom": {"Al283": [0.0, 0.0, 0.0], "O164": [-0.46, 1.72, 0.33], "O271": [0.43, -1.7, 0.55], "O189": [-1.8, -0.35, 0.18], "O264": [1.77, 0.28, 0.48], "O261": [-0.84, 0.15, 2.38], "Ta237": [1.16, -0.79, 2.24], "Ti123": [-2.11, -0.48, -1.68], "Ti116": [-0.22, 2.31, -1.46], "Ti130": [0.61, -2.3, -1.4], "Ti129": [2.43, 0.44, -1.32], "Ta168": [-2.29, 1.23, 1.2], "N112": [-2.31, 1.66, -1.64], "N105": [-1.47, -2.55, -1.59], "N122": [1.87, 2.51, -1.5], "N127": [2.67, -1.68, -1.55], "O174": [1.51, 0.83, 3.11]}}}, "other_minima_without_the_electronic_search": {"r²SCAN": [{"eV_higher": 0.04, "bonded_to": "four O"}]}, "electrons": {"HSE06": {"oxide_edges_nearest_the_defect_in_the_clean_stack_eV": {"valence": -3.43, "conduction": 1.35}, "those_edges_as_the_layer_of_defects_shifts_them_eV": {"valence": -3.72, "conduction": 1.06}, "peaks_that_it_adds_in_that_gap": [{"eV": -2.44, "state": "filled", "states_on_the_near_atoms": 0.5, "mostly_on": ["Al283", "O264"]}], "bader_charges": {"Al283": 1.74, "O164": -1.41, "O271": -1.42, "O189": -1.36, "O264": -1.41}, "their_changes_from_the_clean_stack": {"O164": -0.25, "O271": -0.27, "O189": -0.24, "O264": -0.25}, "spin_on_the_near_atoms_muB": 0.0, "shift_of_the_oxide's_bands_eV_by_distance_from_that_interface": {"5 Å": -0.29, "8 Å": -0.43, "11 Å": -0.36, "14 Å": -0.26, "17 Å": -0.15}}, "LAK": {"oxide_edges_nearest_the_defect_in_the_clean_stack_eV": {"valence": -2.74, "conduction": 1.17}, "those_edges_as_the_layer_of_defects_shifts_them_eV": {"valence": -3.01, "conduction": 0.9}, "peaks_that_it_adds_in_that_gap": [{"eV": -2.15, "state": "filled", "states_on_the_near_atoms": 0.5, "mostly_on": ["Al283", "O264", "O164"]}], "bader_charges": {"Al283": 1.62, "O164": -1.4, "O271": -1.42, "O189": -1.36, "O264": -1.4}, "their_changes_from_the_clean_stack": {"O164": -0.25, "O271": -0.27, "O189": -0.24, "O264": -0.25}, "spin_on_the_near_atoms_muB": 0.0, "shift_of_the_oxide's_bands_eV_by_distance_from_that_interface": {"5 Å": -0.27, "8 Å": -0.4, "11 Å": -0.34, "14 Å": -0.23, "17 Å": -0.13}}, "r²SCAN": {"oxide_edges_nearest_the_defect_in_the_clean_stack_eV": {"valence": -2.63, "conduction": 1.09}, "those_edges_as_the_layer_of_defects_shifts_them_eV": {"valence": -2.89, "conduction": 0.83}, "peaks_that_it_adds_in_that_gap": [{"eV": -2.73, "state": "filled", "states_on_the_near_atoms": 0.5, "mostly_on": ["O264", "O271", "O261"]}, {"eV": -1.98, "state": "filled", "states_on_the_near_atoms": 0.5, "mostly_on": ["Al283", "O264", "O164"]}], "bader_charges": {"Al283": 1.72, "O164": -1.38, "O271": -1.39, "O189": -1.34, "O264": -1.38}, "their_changes_from_the_clean_stack": {"O164": -0.26, "O271": -0.28, "O189": -0.25, "O264": -0.26}, "spin_on_the_near_atoms_muB": 0.0, "shift_of_the_oxide's_bands_eV_by_distance_from_that_interface": {"5 Å": -0.26, "8 Å": -0.39, "11 Å": -0.32, "14 Å": -0.23, "17 Å": -0.12}}, "PBEsol": {"oxide_edges_nearest_the_defect_in_the_clean_stack_eV": {"valence": -2.3, "conduction": 0.96}, "those_edges_as_the_layer_of_defects_shifts_them_eV": {"valence": -2.52, "conduction": 0.73}, "peaks_that_it_adds_in_that_gap": [{"eV": -1.74, "state": "filled", "states_on_the_near_atoms": 0.5, "mostly_on": ["Al283", "O264", "O164"]}], "bader_charges": {"Al283": 1.78, "O164": -1.33, "O271": -1.34, "O189": -1.29, "O264": -1.33}, "their_changes_from_the_clean_stack": {"O164": -0.27, "O271": -0.28, "O189": -0.26, "O264": -0.26}, "spin_on_the_near_atoms_muB": 0.0, "shift_of_the_oxide's_bands_eV_by_distance_from_that_interface": {"5 Å": -0.23, "8 Å": -0.35, "11 Å": -0.29, "14 Å": -0.2, "17 Å": -0.11}}}, "run_times": ["search of the defect's forms with the learned potential PET-MAD (282 atoms): 214 s on 16 vCPUs (Intel Xeon).", "relaxation with r²SCAN, 5 runs (282 atoms): 140 to 1,654 s each on 16 vCPUs (AMD EPYC, AMD EPYC 9755, Intel Xeon 6975P-C).", "single point with r²SCAN, 4 runs (282 atoms): 389 to 1,510 s each on 32 vCPUs (AMD EPYC, AMD EPYC 9755, Intel Xeon).", "relaxations with a learned potential, and not DFT (282 atoms): 20 s on one shared H100.", "single point with HSE06 (282 atoms): 228 s on one H200.", "run in the DFT code that needed a larger machine (282 atoms): 4,414 s on 60 vCPUs (Intel Xeon).", "single point with HSE06 (282 atoms): 285 s on one H100.", "single point with LAK, 2 runs (282 atoms): 669 to 1,950 s each on 32 vCPUs (AMD EPYC, Intel Xeon).", "single point with PBEsol, 2 runs (282 atoms): 450 to 3,498 s each on 32 vCPUs (AMD EPYC, Intel Xeon)."]}